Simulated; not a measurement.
{"property": "charge levels of a point defect", "host": "bixbyite Sc₂O₃", "formula": "Sc2O3", "space_group": "Ia-3", "defect": "Al on a site of Sc", "symbol": "Al_Sc", "method": "The defects' values and the gaps are calculated by DFT, and not measured. The main ones are the hybrid HSE06's, with PBE0's and r²SCAN's beside them where those were obtained. The program is the DFT code, a plane-wave PAW code, at 420 eV, with one mean-value k-point in each supercell. In every functional the cell is held at r²SCAN's lattice, and the host's sites and the distances between them are r²SCAN's. At each charge r²SCAN relaxed many starts in the small cell (sites, bonds made or broken, spins and random moves), and the best of those in the main cell. HSE06 then relaxed the best few at the charges that might be stable, with further starts where a carrier might settle on one atom. PBE0, whose gap is wider, relaxed HSE06's lowest states again. Charged cells have Kumagai and Oba's correction (Phys. Rev. B 89, 195205), by our own code, with the static permittivity. Band edges are the perfect crystal's in the same functional, a hybrid's from a coarse mesh plus r²SCAN's change to a fine one, and they aren't shifted to the measured gap. As a check of the size, r²SCAN's lowest structures were relaxed again in the large cell. There is no spin–orbit coupling, dispersion term or vibrational energy. Each run's spin is collinear and fixed. Open shells with no net spin were tried only on dangling bonds in a covalent crystal, or where some moments had turned over by themselves. Holes on separate anions were mostly tried only with parallel spins, so their net spin is undecided.", "known_error": "Against 60 measured levels of pairs, most of them in Si and none a deep one in an oxide, this method's HSE06 missed by 0.09 eV on average and by at most 0.42, so close levels or spins may be in the wrong order, and 14 of the 60 came out metastable or at or beyond a band's edge. Against 18 measured binding energies HSE06 missed by 0.21 eV on average and by at most 0.74, nearly always binding too strongly. Other functionals' values weren't checked against measurements. Levels in wide-gap oxides and nitrides are probably less sure, since they move with the share of exact exchange. The large cell moved about 95% of r²SCAN's levels and bindings by 0.09 eV or less, though it tends to move a layered host's further. Searching 61 defects again, with three times the random moves, found a lower state in HSE06 for 5 of them, by 0.2 to 0.5 eV, and at 7 of 183 stable charges.", "definitions": "Each charge has the lowest sites, shape and spin that were found for it, so a level may join states on unlike sites. Levels are thermodynamic. Stable charges, structures and unlabelled values are HSE06's. A level at or just beyond an edge is of a localised state, and may lie inside the real gap, above all where HSE06's is too narrow. Another functional's values are for the same charges, from its own valence band, and may lie outside its own gap. They're left out where no such state was obtained in it, or its lowest isn't counted. A state isn't counted if a carrier has over 30% of its weight spread on the far half of the atoms, so shallow, hydrogen-like levels are missing, and such a donor or acceptor shows as charged across the gap. Nor is one in which the host breaks down at an extreme charge, by joining its anions with more holes than the parts bring or by further atoms leaving their sites, though most that have a milder charge's shape do count, as do most pairs with v_O at +2. Such states weren't searched in full. A state's energy is its cell's less the perfect cell's, with its electrons exchanged at the valence band's top and no reservoir for its atoms. Its nearest atoms are in Å from its middle. An atom's moment is the spin in its share of the cell, which can be a neighbour's dangling bond's. A small v is a vacancy.", "notes_with_values_in_HSE06_unless_they_name_another_method": ["Some of these results are doubtful; see the notes after them."], "band_gap_eV": {"HSE06": 5.7, "PBE0": 6.45, "r2SCAN": 4.44}, "stable_charges_in_HSE06": [1, 0, -1], "charge_transition_levels": [{"transition": "(+1/0)", "above_valence_band_eV": {"HSE06": 0.49, "PBE0": 0.87, "r2SCAN": -0.14, "r2SCAN_in_the_large_cell": -0.15}, "below_conduction_band_in_HSE06_eV": 5.21}, {"transition": "(0/-1)", "above_valence_band_eV": {"HSE06": 5.58, "PBE0": 5.97, "r2SCAN": 4.69, "r2SCAN_in_the_large_cell": 4.69}, "below_conduction_band_in_HSE06_eV": 0.12}], "states": [{"method": "HSE06", "charge": 1, "stable_for_fermi_levels_eV": [0.0, 0.49], "net_spin_μB": 1, "structure": "One Al lies on a 6-fold site of Sc, with 5 O at 1.82 to 2.02 Å. Its largest moments, in μB, are 0.78 on O.", "energy_eV": {"HSE06": 1599.759}, "of_which_Kumagai_Oba_correction_eV": 0.023, "nearest_atoms": ["Al 0.00 0.00 0.00", "O 1.36 -0.78 -0.92", "O -0.73 1.35 -1.12", "O 1.17 1.03 1.11", "O -0.76 -0.96 1.47", "O -1.21 -1.22 -1.05", "O -1.46 1.77 1.41"], "next_state_found": {"method": "HSE06", "higher_by_eV": {"HSE06": 0.13}, "net_spin_μB": 1, "structure": "One Al lies on a 6-fold site of Sc, with 6 O at 1.90 to 2.00 Å. Its largest moments, in μB, are 0.73 on O and 0.11 on O."}}, {"method": "HSE06", "charge": 0, "stable_for_fermi_levels_eV": [0.49, 5.58], "net_spin_μB": 0, "structure": "One Al lies on a 6-fold site of Sc, with 6 O at 1.98 Å.", "energy_eV": {"HSE06": 1600.248}, "of_which_Kumagai_Oba_correction_eV": 0, "nearest_atoms": ["Al 0.00 0.00 0.00", "O 1.24 -0.83 -1.29", "O 1.29 1.24 0.83", "O -0.83 1.29 -1.24", "O 0.83 -1.29 1.24", "O -1.30 -1.24 -0.83", "O -1.24 0.83 1.30"], "next_state_found": {"method": "HSE06", "higher_by_eV": {"HSE06": 0.23}, "net_spin_μB": 0, "structure": "One Al lies on a 6-fold site of Sc, with 6 O at 1.93 to 2.09 Å."}}, {"method": "HSE06", "charge": -1, "stable_for_fermi_levels_eV": [5.58, 5.7], "net_spin_μB": 1, "structure": "One Al lies on a 6-fold site of Sc, with 6 O at 1.90 to 2.00 Å. Its largest moments, in μB, are 0.21 on Sc.", "energy_eV": {"HSE06": 1605.829}, "of_which_Kumagai_Oba_correction_eV": 0.16, "nearest_atoms": ["Al 0.00 0.00 0.00", "O 1.24 0.77 -1.21", "O -1.24 -0.83 1.28", "O -1.29 1.24 -0.85", "O 1.30 -1.25 0.84", "O -0.84 -1.31 -1.25", "O 0.84 1.31 1.26", "Sc 0.12 2.35 -2.13"]}], "search": {"charges_tried": [-6, -5, -4, -3, -2, -1, 0, 1], "r2SCAN_relaxations_in_the_small_cell": 484, "r2SCAN_relaxations_in_the_main_cell": 19, "HSE06_relaxations": 13}, "host_crystal": {"lattice": "relaxed in r²SCAN", "primitive_cell_Å": ["4.9176 4.9176 4.9176", "4.9176 -4.9176 -4.9176", "-4.9176 4.9176 -4.9176"], "atoms_Å": ["Sc 0.0000 0.0000 0.0000", "Sc 0.0000 4.9176 0.0000", "Sc 0.0000 0.0000 -4.9176", "Sc 4.9176 0.0000 0.0000", "Sc -2.1054 4.9176 -2.4588", "Sc 7.0231 0.0000 -2.4588", "Sc 2.1054 0.0000 -2.4588", "Sc 2.8122 4.9176 -2.4588", "Sc 2.4588 2.8122 0.0000", "Sc 2.4588 2.1054 -4.9176", "Sc 7.3764 2.1054 0.0000", "Sc -2.4588 2.8122 -4.9176", "Sc 0.0000 2.4588 -7.0231", "Sc 4.9176 2.4588 2.1054", "Sc 4.9176 2.4588 -2.8122", "Sc 0.0000 2.4588 -2.1054", "O 0.9392 1.3915 -3.6275", "O 3.9784 3.5261 -1.2901", "O -0.9392 3.5261 -3.6275", "O 5.8568 1.3915 -1.2901", "O 0.9392 8.4438 -1.2901", "O 3.9784 -3.5261 -3.6275", "O -0.9392 6.3091 -1.2901", "O 5.8568 -1.3915 -3.6275", "O 1.2901 5.8568 -3.5261", "O 3.6275 -0.9392 -1.3915", "O 1.2901 3.9784 -1.3915", "O 3.6275 0.9392 -3.5261", "O 3.6275 5.8568 3.5261", "O 1.2901 -0.9392 -8.4438", "O 3.6275 3.9784 1.3915", "O 1.2901 0.9392 -6.3091", "O 1.3915 6.2077 0.9392", "O 3.5261 -1.2901 -5.8568", "O 3.5261 6.2077 -0.9392", "O 1.3915 -1.2901 -3.9784", "O 3.5261 3.6275 -3.9784", "O 1.3915 1.2901 -0.9392", "O 1.3915 3.6275 -5.8568", "O 3.5261 1.2901 0.9392"], "static_permittivity_in_r2SCAN_xx_yy_zz": [15.6, 15.6, 15.6], "supercells": {"small": {"atoms": 80, "nearest_image_Å": 9.8}, "main": {"atoms": 160, "nearest_image_Å": 13.9, "matrix": [[1, 2, 1], [-2, -1, -1], [-1, 0, 1]], "k_point": [-0.02, -0.23, 0.5]}, "large": {"atoms": 320, "nearest_image_Å": 17}}}, "notes_on_the_results": {"notes_with_values_in_HSE06_unless_they_name_another_method": ["As the cell gives it, Al_Sc would also take the charge -2 within 0.3 eV of the conduction band. That isn't counted, as those electrons may be the host's own, and so may those of any level as near to that band.", "In HSE06 the host traps a hole by itself, 0.19 eV from the band's edge, so a further one that a defect holds no more than 0.05 eV deeper isn't counted."]}, "run_times": ["search of many r²SCAN relaxations, four at a time, in the small cell, 8 runs (80 atoms): 601 to 2,176 s each on 16 vCPUs (AMD EPYC).", "r²SCAN relaxation, in the main cell, 20 runs: 52 to 390 s each on 8 vCPUs (AMD EPYC).", "HSE06 band edges, in the primitive cell (40 atoms): 11 s on 32 vCPUs (AMD EPYC).", "r²SCAN band edges, in the primitive cell, 2 runs (40 atoms): 11 to 17 s each on 32 vCPUs (AMD EPYC).", "HSE06 relaxation, in the main cell, 14 runs: 6 to 23 s each on one H100.", "r²SCAN relaxation, in the large cell, 6 runs: 5 to 12 s each on one H100.", "PBE0 relaxation, in the main cell, 7 runs: 6 to 10 s each on one H100.", "PBE0 band edges, in the primitive cell (40 atoms): 13 s on 32 vCPUs (AMD EPYC)."]}